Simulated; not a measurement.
{"formula": "NaTl2AgF6", "space_group": "R3", "property": "electric field gradients and quadrupole couplings", "method": {"name": "r²SCAN", "program": "dft", "known_error": "In our tests on 74 crystals, 83 quadrupole couplings of various elements lay typically 10% from the measured ones, and within 25% four times in five, though small ones can be far off."}, "notes": ["The gradients are for atoms at rest. Vzz is the tensor's principal value of largest size. A coupling is the size of eQVzz/h, for the isotope's tabulated quadrupole moment Q (Stone, IAEA, INDC(NDS)-0833, 2021). A site's number counts its element's sites in the structure's order.", "Spin–orbit coupling is left out, which can move the gradients at and beside Tl. In our tests it moved some heavy elements' by next to nothing, and Bi's in Bi₂Se₃ by over half.", "We haven't compared a gradient at Tl1 and Tl2 with measurement, so the known error doesn't cover it.", "The remaining notes are on the crystal's structure and ground state.", "r²SCAN puts Cu's and Ag's filled d levels too high, so such a compound's gap is typically 1 to 2 eV too narrow, and can close.", "With spin–orbit coupling a gap in r²SCAN is usually too narrow, so it needn't be nearer the real one than the gap without."], "values": {"sites": {"Na": {"Vzz_1e21_V_per_m2": 0.21, "asymmetry": 0.01, "Vzz_axis": "along c", "isotope": "23Na", "quadrupole_coupling_size_MHz": 0.524, "highest_NQR_line_MHz": 0.262}, "Tl1": {"Vzz_1e21_V_per_m2": 4.16, "asymmetry": 0.0}, "Tl2": {"Vzz_1e21_V_per_m2": 5.96, "asymmetry": 0.0}, "Ag": {"Vzz_1e21_V_per_m2": 5.26, "asymmetry": 0.0}, "F1": {"Vzz_1e21_V_per_m2": 10.0, "asymmetry": 0.27}, "F2": {"Vzz_1e21_V_per_m2": 6.69, "asymmetry": 0.65}}}, "structure": {"cell": {"a": 6.165, "c": 15.451}, "sites": [["Na", "3a", 0, 0, 0], ["Tl", "3a", 0, 0, 0.2081], ["Tl", "3a", 0, 0, 0.7242], ["Ag", "3a", 0, 0, 0.5152], ["F", "9b", 0.0262, 0.6812, 0.9363], ["F", "9b", 0.0431, 0.2844, 0.1123]], "relaxed_in": "r²SCAN", "starting_structure": "a calculated one from the Alexandria database"}, "ground_state": {"method": "r²SCAN", "program": "dft", "energy_above_hull_meV_per_atom": 39, "magnetic_order": "none"}, "notes_on_the_results": {"notes": ["The remaining notes are on the crystal's structure and ground state.", "The crystal's relaxation began in space group P1 with 10 atoms in the primitive cell, and ended within 0.03 Å of the higher symmetry of space group R3."]}, "run_times": {"this_property": ["r²SCAN single point with electric field gradients (10 atoms, 6×6×6 k-mesh): 12 s on 16 vCPUs (Intel Xeon)."]}}